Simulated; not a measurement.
{"formula": "Zn2AlCr3Se8", "space_group": "R-3m", "property": "magnetocrystalline anisotropy and orbital moments", "method": {"name": "r²SCAN with spin–orbit coupling, in the projected form, by second variation, without the spins' canting", "program": "dft", "known_error": "On insulators with first-row d³ or high-spin d⁵ ions in our tests, it missed the measured anisotropy by up to 0.35 meV per magnetic atom. On eight of those in the DFT code, second variation missed by up to 0.13 meV, which was half of that crystal's measured value, and gave the wrong sign for one with a tiny anisotropy. r²SCAN has no unique form for spins that can tilt. On 60 random magnets with small cells, in the DFT code but with older PAW data and coarser k-meshes, the spin–orbit part in its multicollinear form, which we trust less, differed from the projected form's by a median of 21%, and had the other sign for 6."}, "notes": ["The anisotropy is for 0 K, and includes the dipolar energy. We haven't tested the orbital moments against measurements.", "An element's sites are numbered as they come in the structure.", "The remaining notes are on the crystal's structure and ground state.", "r²SCAN can choose the wrong magnetic order, or give one to a crystal that really has none."], "caution": "Some of these results are doubtful; see the notes after them.", "values": {"anisotropy_constant_MJ_per_m3": -0.096, "anisotropy_energy_meV_per_magnetic_atom": -0.059, "easy_plane_at_right_angles_to": "c", "direction_is_clear_of_the_known_error": false, "orbital_moments_μB": {"spins along c": {"Se1": 0.005, "Se2": 0.002}, "spins along a": {"Se1": 0.003, "Se2": 0.003}}}, "structure": {"cell": {"a": 7.462, "c": 18.253}, "sites": [["Zn", "6c", 0, 0, 0.3758], ["Al", "3a", 0, 0, 0], ["Cr", "9d", 0.5, 0, 0.5], ["Se", "6c", 0, 0, 0.2409], ["Se", "18h", 0.1542, 0.8458, 0.0866]], "relaxed_in": "r²SCAN", "starting_structure": "a calculated one, made by putting other elements into a structure from the Materials Project or the Crystallography Open Database and relaxing it with the learned potential PET-OMat"}, "ground_state": {"method": "r²SCAN", "program": "dft", "energy_above_hull_meV_per_atom": 6, "magnetic_order": "antiferromagnetic"}, "notes_on_the_results": {"notes": ["In the calculated order, spins are parallel out to 3.73 Å, and opposed in half of the Cr–Cr pairs at 6.46 Å and in half at 7.46 Å. The real crystal's pattern can be another.", "Spin–orbit coupling is added to the collinear state by second variation. In r²SCAN the spin moments within atomic spheres are Cr ±2.90, Se1 ±0.08, Se2 ±0.06 μB. Without spin–orbit coupling, and on a rough k-mesh, the gap is about 1.4 eV.", "The spins come out lying in the plane at right angles to c. Along c they cost 0.059 meV per magnetic atom more, so K = −0.096 MJ/m³. In our tests on insulators semilocal functionals have missed by as much as this K, so which direction is easiest is in some doubt.", "In meV per magnetic atom, the energy along a less that along c is made of −0.002 from spin–orbit coupling in second variation and −0.057 from the dipolar fields between the atoms (without a sample's shape). Half the change in each element's spin–orbit energy is Zn −0.002, Al +0.000, Cr −0.005, Se +0.005. That splits what two elements cause together equally between them, and would add up to the first part if second order were exact.", "Orbital moments are means over a site's atoms, projected on orthogonalised (Löwdin) atomic orbitals, in second variation, and positive where parallel to the atom's spin.", "The dipolar part is summed over the spin density of the run without spin–orbit coupling. It leaves out each atom's field on itself, taking an atom to be all the points that lie nearest to it. With touching spheres as the atoms, it would be −0.056 meV per magnetic atom, in place of −0.057.", "In its projected form, r²SCAN sees the spin density only along the direction that is being tested, so a tilt of the spins away from that direction has no exchange field. Symmetry lets the spins cant when they lie along some of these directions. The projected form leaves out the energy of that canting, which can exceed the whole anisotropy, and reverse its sign. Second variation in the multicollinear form, which includes canting but can also give an ion a false anisotropy, above all one of spin ½, would make the whole energy along a less that along c −0.056 meV per magnetic atom, in place of −0.059.", "The finest k-mesh has 200 points, with a smearing of 0.05 eV. The directions are compared by their free energies at that smearing. The PAW data and the cutoff, of 528 eV, are the defaults of the DFT code.", "The remaining notes are on the crystal's structure and ground state.", "Without a U, the gap in r²SCAN of a compound with moments on an open d shell can be several times too narrow."]}, "run_times": {"this_property": ["r²SCAN single point (28 atoms, 25 k-points, spin-polarised): 17 s on 8 vCPUs (Intel Xeon).", "NumPy and SciPy, dipolar sum over the spin density: 16 s on 8 vCPUs (Intel Xeon).", "r²SCAN single point with force-theorem magnetic anisotropy, continued from the converged state, 3 runs (28 atoms, 25 k-points, spin-polarised): from 56 s to 3.5 min (200-point k-mesh for the non-self-consistent bands) on 8 vCPUs (Intel Xeon), summing to 6.8 min.", "Together these used 58 vCPU-minutes."]}}